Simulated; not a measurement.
{"formula": "Ta2VW5", "space_group": "I4/mmm", "property": "electric field gradients and quadrupole couplings", "method": {"name": "r²SCAN", "program": "dft", "known_error": "In our tests on 74 crystals, 83 quadrupole couplings of various elements lay typically 10% from the measured ones, and within 25% four times in five, though small ones can be far off."}, "notes": ["The gradients are for atoms at rest. Vzz is the tensor's principal value of largest size. A coupling is the size of eQVzz/h, for the isotope's tabulated quadrupole moment Q (Stone, IAEA, INDC(NDS)-0833, 2021). A site's number counts its element's sites in the structure's order.", "Spin–orbit coupling is left out, which can move the gradients at and beside Ta and W. In our tests it moved some heavy elements' by next to nothing, and Bi's in Bi₂Se₃ by over half.", "We haven't compared a gradient at W1 and W2 with measurement, so the known error doesn't cover it."], "caution": "Some of these results are doubtful; see the notes after them.", "structure": {"cell": {"a": 6.347, "c": 6.355}, "sites": [["Ta", "4c", 0, 0.5, 0], ["V", "2a", 0, 0, 0], ["W", "2b", 0, 0, 0.5], ["W", "8f", 0.25, 0.25, 0.25]], "relaxed_in": "r²SCAN", "starting_structure": "a calculated one from the Alexandria database"}, "values": {"sites": {"Ta": {"Vzz_1e21_V_per_m2": -2.72, "asymmetry": 0.13, "isotope": "181Ta", "quadrupole_coupling_size_MHz": 208, "highest_NQR_line_MHz": 44.6}, "V": {"Vzz_1e21_V_per_m2": 0.58, "asymmetry": 0.0, "Vzz_axis": "along c", "isotope": "51V", "quadrupole_coupling_size_MHz": 0.733, "highest_NQR_line_MHz": 0.157}, "W1": {"Vzz_1e21_V_per_m2": 3.07, "asymmetry": 0.0}, "W2": {"Vzz_1e21_V_per_m2": -5.96, "asymmetry": 0.21}}}, "ground_state": {"method": "r²SCAN", "program": "dft", "energy_above_hull_meV_per_atom": 49, "magnetic_order": "none"}, "notes_on_the_results": {"notes": ["At V, a coarser mesh of k-points changes the gradient by 10%.", "By Löwdin's projections, V's d orbitals hold 3.89 electrons, and dxy + dx²−y² − (dxz + dyz)/2 − dz² is 0.00, with z along the axis of Vzz. These counts move charge from anions to cations, so they compare only between sites with like neighbours, and to about 0.03 electron. A positive imbalance makes Vzz more positive, but uneven p orbitals, which aren't counted, often outweigh it.", "At Ta, W1 and W2, a coarser mesh of k-points may change the gradient by up to a quarter, or by 0.04 × 10²¹ V/m² where it is small."]}, "run_times": {"this_property": ["r²SCAN single point with electric field gradients (8 atoms, 2,916 k-points): 13 s on 16 vCPUs (AMD EPYC).", "r²SCAN single point with electric field gradients (8 atoms, 1,372 k-points): 23 s on 4 vCPUs (AMD EPYC).", "r²SCAN single point (8 atoms, 9×9×9 k-mesh): 18 s on 4 vCPUs (AMD EPYC).", "Together these used 6.2 vCPU-minutes."]}}